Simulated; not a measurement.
{"formula": "AgCuIn2Te4", "space_group": "I-4", "property": "refractive index and optical absorption", "method": {"name": "r²SCAN+rVV10 by independent particles, moved to HSE06's gap, without excitons, local fields, phonons or spin–orbit coupling", "program": "dft", "known_error": "In our tests on 54 crystals with direct gaps over 1.2 eV, it missed the refractive index measured below the gap by 3% on average, while Abbe numbers were about a quarter too high, and absorption near the edge was often only half the measured."}, "notes": ["The onsets share the error of HSE06's gap. In our tests on 80 compounds of Cu or Ag, HSE06 missed the measured gap by 0.35 eV on average, and was usually too narrow.", "The remaining notes are on the crystal's structure and ground state.", "The ground state's two gaps alone don't show whether spin–orbit coupling has inverted the bands.", "r²SCAN+rVV10 puts Cu's and Ag's filled d levels too high, so such a compound's gap is typically 0.6 to 1.1 eV too narrow, and can close.", "With spin–orbit coupling a gap in r²SCAN+rVV10 is usually too narrow, unless the bands are inverted, so it needn't be nearer the real one than the gap without."], "caution": "Some of these results are doubtful; see the notes after them.", "structure": {"cell": {"a": 6.317, "c": 12.662}, "sites": [["Ag", "2a", 0, 0, 0], ["Cu", "2c", 0, 0.5, 0.25], ["In", "2b", 0, 0, 0.5], ["In", "2d", 0, 0.5, 0.75], ["Te", "8g", 0.2303, 0.2637, 0.1309]], "relaxed_in": "r²SCAN+rVV10", "starting_structure": "a calculated one from the Materials Project"}, "values": {"refractive_index_at_long_wavelengths": 3.14, "electronic_permittivity": 9.83, "refractive_index_at_589_nm": 3.84, "refractive_index_at_589_nm_by_polarisation": {"across c": 3.87, "along c": 3.77}, "birefringence_at_long_wavelengths": 0.041, "birefringence_at_589_nm": 0.103, "abbe_number": null, "onset_of_direct_absorption_at_1_per_μm_eV": 0.99, "onset_above_band_gap_eV": 0.02, "onset_of_direct_absorption_at_10_per_μm_eV": 1.95, "direct_absorption_at_589_nm_per_μm": 15, "efficiency_of_an_ideal_solar_cell_0.5_μm_thick_by_direct_absorption_percent": 29.8}, "ground_state": {"method": "r²SCAN+rVV10", "program": "dft", "energy_above_hull_meV_per_atom": 3, "magnetic_order": "none"}, "notes_on_the_results": {"notes": ["Every transition is moved up by 0.51 eV, which makes the least direct gap 0.97 eV, as in HSE06. That is also its band gap.", "The transition across r²SCAN+rVV10's least direct gap, at Γ, is allowed: its Kane energy 2|p|²/m is 8.59 eV, as a mean over polarisations (8.9 across c and 8.0 along c). That is summed over the 3 transitions within about 0.03 eV of the lowest.", "Up to 8 eV, the mean ε₂, smoothed, has peaks of 9.8 at 2.4 eV and 12 at 5.0 eV.", "Light of 589 nm lies above the direct gap, so the index there is the real part of a complex one, which we haven't tested and which can change fast with the wavelength. The mean index doesn't rise from 656 nm to 486, where it is 3.64 and 3.13, so it has no Abbe number.", "Sunlight (AM1.5G) offers 49.9 mA/cm² above the band gap of 0.97 eV, of which a film 500 nm thick on a mirror, with no reflection at its front, absorbs 47.7. With only the radiative loss of a perfect absorber with that gap, a film's efficiency would be 29.8%. That is as uncertain as the absorption near the edge.", "The shift exceeds the gap that it corrects, so the strength of the absorption near the edge is uncertain.", "Spin–orbit coupling, which is left out, narrows the least direct gap by 0.26 eV, and may move the onsets by as much."]}, "run_times": {"this_property": ["HSE06 single point with band energies (8 atoms, 75 k-points, bands at 1 k-point): 91 s on 16 vCPUs (Intel Xeon).", "HSE06 single point (8 atoms, 75 k-points): 60 s on 16 vCPUs (Intel Xeon).", "r²SCAN+rVV10 single point with independent-particle optics, 2 runs (8 atoms, 128 k-points): 49 s (1 k-point for the optics, 12 empty bands) and 3.7 min (45 empty bands) on 4 vCPUs (AMD EPYC).", "Together these used 58 vCPU-minutes."]}}